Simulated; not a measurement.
{"formula": "Bi2CdZrO6", "space_group": "R3", "property": "spin–orbit splittings at the band edges", "method": {"name": "r²SCAN with spin–orbit coupling", "program": "dft", "known_error": "In our tests on 11 semiconductors with no atom heavier than tellurium, r²SCAN's split-off energies were typically 5% under the measured ones (in Carrier and Wei, arXiv:cond-mat/0403409), while its gaps are usually too narrow, and its spin splittings have had only one test against measurement (Sakano et al., arXiv:1205.3005)."}, "notes": ["The bands, and so the gap, were made self-consistent with spin–orbit coupling, with no atom moved.", "Coordinates of k are in the reciprocal axes of the conventional cell.", "The remaining notes are on the crystal's structure and ground state.", "With spin–orbit coupling a gap in r²SCAN is usually too narrow, so it needn't be nearer the real one than the gap without."], "values": {"r²SCAN_gap_without_the_coupling_eV": 3.41, "r²SCAN_gap_with_the_coupling_eV": 2.95, "valence_top_at": "near k = (0.21, 0.17, 1.42)", "conduction_bottom_at": "near k = (0.15, 0.37, 1.02)", "valence_spin_splitting_meV": 15, "conduction_spin_splitting_meV": 360, "conduction_spin_splitting_coefficient_α_eV_Å": 1.2}, "structure": {"cell": {"a": 5.904, "c": 14.756}, "sites": [["Bi", "3a", 0, 0, 0], ["Bi", "3a", 0, 0, 0.5001], ["Cd", "3a", 0, 0, 0.2212], ["Zr", "3a", 0, 0, 0.7129], ["O", "9b", 0.0846, 0.7361, 0.77], ["O", "9b", 0.085, 0.3874, 0.2742]], "relaxed_in": "r²SCAN", "starting_structure": "a calculated one from the Alexandria database"}, "ground_state": {"method": "r²SCAN", "program": "dft", "energy_above_hull_meV_per_atom": 48, "magnetic_order": "none"}, "notes_on_the_results": {"notes": ["Without the coupling, neither edge is a threefold level that lies clear of the other bands, so no split-off energy is given.", "Spins at the valence edge: the band's two branches lie 15 meV apart. The edge is a valley away from the k-points at which time reversal makes them meet, so it has no linear coefficient.", "Spins at the conduction edge: the band's two branches lie 359 meV apart. The edge lies 0.168 Å⁻¹ from the zone-boundary point k = (0, 0.5, 1), where time reversal makes them meet, and 107 meV lower than the band there. Near that point they part by 2αk, with a linear coefficient α of 1.19 eV Å roughly along [3 −1 0], 0.14 roughly along [2 3 0], and next to nothing at right angles to both. The spins keep mostly to one axis, along [3 2 −3]. Their component along it makes up 98% of their squared length, with each direction of k weighted by its splitting squared. The points that are equivalent to it, or nearly, have other axes, and over them all the share is 89%. Rashba's pattern makes up 49% of the spins' squared length, with the same weights.", "The remaining notes are on the crystal's structure and ground state.", "Without spin–orbit coupling, a wide gap in r²SCAN of an oxide of Bi is typically within about 10% of the measured edge of absorption."]}, "run_times": {"this_property": ["r²SCAN+SOC single point with band energies (10 atoms, 4×4×4 k-mesh, with a search for the band edges over many further k-points): 25 s on 16 vCPUs (Intel Xeon)."]}}